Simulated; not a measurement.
{"series": "ZrO2 with 2 X on cation sites, in a cell of 32 formula units, as a (001) film at -2% strain", "what_changes": "the element X", "about": "These values are gathered from the members' own records, and the series may have further members that aren't given here. A pair of members is compared in the methods that have both. The methods disagree on it if two put it in opposite orders, each by more than any stated margin, and it's otherwise too close to tell if one is within that margin. Signs are counted likewise. A percentage is null where the mean size is within the margin. Agreement between methods doesn't show that they're right.", "quantities": [{"quantity": "the monoclinic (P2₁/c) phase's energy over that of the polar phase in the film's named orientation, in meV per formula unit"}, {"quantity": "the tetragonal (P4₂/nmc) phase's energy over that of the polar phase in the film's named orientation, in meV per formula unit"}, {"quantity": "the best-oriented polar phase's energy over that of the polar phase in the film's named orientation, in meV per formula unit"}, {"quantity": "the polar phase's gap, in eV", "methods_and_checks": ["DFT, from structures that the learned potential PET-MAD proposed. Each semilocal functional has its own relaxations, and any other method is a single point on those of r²SCAN+rVV10. A film is a bulk cell, strained from its own composition's stress-free polar phase. The gap counts a defect's level. The nearest checks against measurements follow. The HSE06 gap, against a film of Hf0.5Zr0.5O2: 6% too high on 1 value (mark 10%). This met our marks."], "agreement": {"margin": 0.03, "all methods": {"on_each_pair's_order": {"agree": 7, "disagree": 2, "too_close_to_tell": 1}}}}, {"quantity": "the barrier to uniform reversal by the tetragonal structure, in meV per formula unit"}, {"quantity": "the barrier to uniform reversal across the cation planes, in meV per formula unit"}, {"quantity": "the barrier on the lowest free path found, in meV per formula unit"}, {"quantity": "the polarisation that reverses by the tetragonal structure, in μC/cm²", "methods_and_checks": ["DFT, from structures that the learned potential PET-MAD proposed. Each semilocal functional has its own relaxations, and any other method is a single point on those of r²SCAN+rVV10. A film is a bulk cell, strained from its own composition's stress-free polar phase. The nearest checks against measurements follow, for r²SCAN+rVV10. The polarisation by the tetragonal route, against spontaneous ones inferred from Y-doped HfO2 films: 12% off on 3 values (mark 20%). This met our marks. That polarisation, against √3 times the remanent one of (111) HfO2 films with Ce, Y or Zr: 2.1 times as large on 5 values (mark 20%); the changes are 46% off; 2 of 2 go the right way. This missed our marks. A remanent value counts only the part of a film that is polar and switches."], "agreement": {"margin": 0.3, "all methods": {"on_each_pair's_order": {"agree": 10, "disagree": 0}}}}, {"quantity": "the polarisation that reverses across the cation planes, in μC/cm²", "methods_and_checks": ["DFT, from structures that the learned potential PET-MAD proposed. Each semilocal functional has its own relaxations, and any other method is a single point on those of r²SCAN+rVV10. A film is a bulk cell, strained from its own composition's stress-free polar phase. The nearest checks against measurements follow, for r²SCAN+rVV10. The polarisation by the tetragonal route, against spontaneous ones inferred from Y-doped HfO2 films: 12% off on 3 values (mark 20%). This met our marks. That polarisation, against √3 times the remanent one of (111) HfO2 films with Ce, Y or Zr: 2.1 times as large on 5 values (mark 20%); the changes are 46% off; 2 of 2 go the right way. This missed our marks. A remanent value counts only the part of a film that is polar and switches."], "agreement": {"margin": 0.3, "all methods": {"on_each_pair's_order": {"agree": 10, "disagree": 0}}}}]}